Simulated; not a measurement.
{"formula": "Sr7ZrSi6O21", "space_group": "R-3", "property": "effective masses", "method": {"name": "r²SCAN without spin–orbit coupling or phonons, as the bare bands' conductivity masses, averaged over each edge's carriers at 300 K", "program": "The DFT code and BoltzTraP2 26.3.1", "known_error": "We have no test on bands as narrow as its holes', whose masses depend strongly on the functional, and whose real carriers often hop as small polarons, while in our tests the electrons' masses of 12 semiconductors were 8% off HSE06's."}, "notes": ["A carrier's mass is the harmonic mean over directions.", "The distance to the next band is the least at one k-point, among the states within 0.1 eV of the edge.", "Coordinates of k are in the reciprocal axes of the conventional cell.", "The remaining notes are on the crystal's structure and ground state.", "The gap in r²SCAN is typically 20 to 30% too narrow, by our tests."], "structure": {"cell": {"a": 13.467, "c": 9.712}, "sites": [["Sr", "3a", 0, 0, 0], ["Sr", "18f", 0.0284, 0.4522, 0.3222], ["Zr", "3b", 0, 0, 0.5], ["Si", "18f", 0.0553, 0.2198, 0.2612], ["O", "9e", 0.5, 0, 0], ["O", "18f", 0.0077, 0.8743, 0.6164], ["O", "18f", 0.0355, 0.7412, 0.7845], ["O", "18f", 0.073, 0.8909, 0.1394]], "relaxed_in": "r²SCAN", "starting_structure": "a calculated one from the Materials Project"}, "values": {"electron_mass_mₑ": 0.53, "electron_masses_by_direction_mₑ": {"in the ab plane": 0.52, "along c": 0.55}, "electron_density_of_states_mass_mₑ": 0.51, "effective_density_of_conduction_states_at_300_K_per_cm3": 9.1e+18, "conduction_bottom_at": "Γ", "distance_to_the_next_conduction_band_eV": 0.3, "hole_mass_mₑ": 5.2, "hole_masses_by_direction_mₑ": {"in the ab plane": 5.5, "along c": 4.7}, "hole_density_of_states_mass_mₑ": 7.8, "effective_density_of_valence_states_at_300_K_per_cm3": 5.5e+20, "valence_top_at": "zone-boundary point k = (0, 1, 0.5)", "distance_to_the_next_valence_band_eV": 0.0}, "ground_state": {"method": "r²SCAN", "program": "dft", "energy_above_hull_meV_per_atom": 24, "magnetic_order": "none"}, "notes_on_the_results": {"notes": ["The valence band comes within 0.02 eV of its top at Γ too."]}, "run_times": {"this_property": ["r²SCAN single point with band energies, 5 runs (35 atoms, 3×3×3 k-mesh): from 12 s (bands at 23 k-points) to 55 s (bands at 320 k-points) on 16 vCPUs (AMD EPYC), summing to 2.9 min.", "BoltzTraP2, band interpolation and Boltzmann transport (35 atoms, 13 bands, 262 irreducible k-points): 5 s on 4 vCPUs (AMD EPYC).", "Together these used 46 vCPU-minutes."]}}